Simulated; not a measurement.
{"formula": "RbFeMo2O8", "space_group": "P-3m1", "property": "relaxed structure and ground state", "method": {"name": "revPBE+D3", "program": "dft", "in_general": "The crystal is relaxed with density functional theory in a plane-wave PAW code, using revPBE+D3, with spin. That is revPBE, a GGA functional, with the D3(BJ) correction for dispersion forces. DFT starts from a learned potential's guess (PET-MAD or PET-OMat) where that lies near the starting structure, and from the starting structure too where the guess goes far. A few collinear magnetic orders are tried wherever a moment survives, and the relaxation keeps the starting symmetry unless such an order lowers it. All this is at 0 K, for perfectly ordered crystals, without zero-point energy, spin–orbit coupling or a Hubbard U."}, "caution": "Some of these results are doubtful; see the notes after them.", "values": {"volume_Å3_per_atom": 18.25, "density_g_per_cm3": 3.5, "formation_energy_eV_per_atom": -1.785, "band_gap_eV": 1.25, "least_direct_gap_eV": 1.27, "magnetic_order": "antiferromagnetic", "net_spin_moment_μB_per_formula_unit": 0.0, "largest_atomic_spin_moment_μB": 3.8}, "structure": {"cell": {"a": 5.76, "c": 7.62}, "sites": [["Rb", "1a", 0, 0, 0], ["Fe", "1b", 0, 0, 0.5], ["Mo", "2d", "1/3", "2/3", 0.273], ["O", "2d", "1/3", "2/3", 0.0451], ["O", "6i", 0.1624, 0.8376, 0.3448]], "relaxed_in": "revPBE+D3", "starting_structure": "a calculated one from the Materials Project", "before_relaxation": {"space_group": "P-3m1", "cell": {"a": 5.788, "c": 7.877}, "sites": [["Rb", "1a", 0, 0, 0], ["Fe", "1b", 0, 0, 0.5], ["Mo", "2d", "1/3", "2/3", 0.2791], ["O", "2d", "1/3", "2/3", 0.0568], ["O", "6i", 0.1614, 0.8386, 0.3486]]}}, "notes_on_the_results": {"notes": ["Relaxed RbFeMo₂O₈: space group P-3m1, 12 atoms in the primitive cell, 18.25 Å³ per atom, 3.50 g/cm³", "Neighbours: Rb has 12 O (6 at 3.09 and 6 at 3.34 Å). Fe has 6 O at 2.01 Å [FeO₆ octahedron]. Mo has 4 O (1 at 1.74 and 3 at 1.79 Å) [MoO₄ tetrahedron]. O1 has 1 Mo at 1.74 Å and 3 Rb at 3.34 Å. O2 has 1 Mo at 1.79 Å, 1 Fe at 2.01 Å (Mo–O–Fe 162°) and 1 Rb at 3.09 Å. The shortest Fe–Mo distance is 3.75 Å, Rb–Fe 3.81 Å and Rb–Mo 3.92 Å.", "Formation energy: −1.785 eV per atom, from bcc Rb (space group Im-3m), ferromagnetic bcc Fe (space group Im-3m), bcc Mo (space group Im-3m) and O₂ molecules.", "D3's coefficients for Mo aren't steady in this crystal. As its lengths go from 85% to 102%, their change moves D3's energy by 65 meV per atom, by the program s-dftd3. In our tests of HSE06+D3, crystals in which it moved by over 8 meV per atom typically came out 2% larger in volume than in r²SCAN+rVV10, and others 3% smaller. So this cell and its energy may be false.", "Magnetism: antiferromagnetic, with no net moment. Spins are opposed in 2/3 of the Fe–Fe pairs at 5.76 Å and in all at 7.62 Å. The spins form alternating (011) layers, 4.2 Å apart. The moments within atomic spheres, whose radii are about 0.4 of each atom's shortest bond and so grow with it, are Fe ±3.80, O2 ±0.07 μB.", "This is the lowest state found from five collinear starts. On the structure relaxed from parallel spins, rougher runs with fewer k-points give the states these energies in meV per Fe, by the share of Fe–Fe pairs that are opposed: this order (2/3 at 5.76 Å and all at 7.62 Å), −12.3; 2/3 at 5.76 Å and none at 7.62 Å, −12.0; none at 5.76 Å and all at 7.62 Å, −0.1; parallel, 0. With the full k-points, and relaxed only where that promised a gain, this state lies 12.0 meV per Fe below parallel spins. Relaxing this order promised next to no gain, so its structure is the one to which the parallel start relaxed. The list leaves out the state without moments, which lies at +1324.", "By our own fit to the orders' energies, the Fe–Fe pairs at 5.76 Å favour opposed spins, yet this order has 1/3 of them parallel. So a non-collinear order, which this search leaves out, is likely to be lower.", "Band gap (revPBE+D3): 1.25 eV, indirect. The least direct gap is 1.27 eV. That is in the zone of the magnetic cell, which is twice as large as the crystal's primitive cell and folds its bands."], "on_the_method": {"caveats": ["D3's coefficients for Mo aren't steady in this crystal. As its lengths go from 85% to 102%, their change moves D3's energy by 65 meV per atom, by the program s-dftd3. In our tests of HSE06+D3, crystals in which it moved by over 8 meV per atom typically came out 2% larger in volume than in r²SCAN+rVV10, and others 3% smaller. So this cell and its energy may be false.", "D3's coefficients change steeply with this crystal's size, which may have given it a false cell, energy, modulus or magnetic order."]}}, "run_times": {"this_calculation": ["revPBE+D3 single point, 10 runs: from 5 s (12 atoms, 36 k-points, light settings) to 19 s (24 atoms, 24 k-points, spin-polarised, light settings) on 4 vCPUs, summing to 2.1 min.", "revPBE+D3 single point (24 atoms, 144 k-points, spin-polarised): 12 s on 16 vCPUs (AMD EPYC).", "revPBE+D3 relaxation, 2 runs (12 atoms): 11 s (48 k-points, 7 steps) and 24 s (100 k-points, spin-polarised, 11 steps) on 4 vCPUs.", "revPBE+D3 relaxation (12 atoms, 240 k-points, 5 steps): 5 s on 16 vCPUs (AMD EPYC).", "revPBE+D3 single point with band energies, 2 runs (24 atoms, 144 k-points, spin-polarised): 17 s (bands at 53 k-points) and 27 s (bands at 75 k-points) on 16 vCPUs.", "s-dftd3, D3 dispersion energies at several volumes (12 atoms): 1 s on 4 vCPUs (Intel Xeon).", "Together these used 27 vCPU-minutes."]}}